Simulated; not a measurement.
{"formula": "NiRh14Al", "space_group": "P4/mmm", "property": "electric field gradients and quadrupole couplings", "method": {"name": "r²SCAN", "program": "dft", "known_error": "In our tests on 74 crystals, none a known magnet or with a U, 83 quadrupole couplings lay typically 10% from the measured ones, but small ones can be far off, and in four salts with nearly degenerate d orbitals Fe's Mössbauer splittings were mostly 1.6 to 3 times too large."}, "notes": ["The gradients are for atoms at rest. Vzz is the tensor's principal value of largest size. A coupling is the size of eQVzz/h, for the isotope's tabulated quadrupole moment Q (Stone, IAEA, INDC(NDS)-0833, 2021). A site's number counts its element's sites in the structure's order.", "The gradients are those of the magnetic state, whose order, uneven filling of the orbitals or slight distortion can give a site a gradient or an asymmetry that the structure's symmetry forbids. Where it makes a site's atoms differ, the largest is given. An NQR line leaves out the hyperfine field of that order, which would split it.", "The remaining notes are on the crystal's structure and ground state.", "r²SCAN can give a metal moments that are too large, or that the real one lacks, and can choose the wrong order."], "caution": "Some of these results are doubtful; see the notes after them.", "structure": {"cell": {"a": 5.352, "c": 7.576}, "sites": [["Ni", "1a", 0, 0, 0], ["Rh", "1b", 0, 0, 0.5], ["Rh", "1d", 0.5, 0.5, 0.5], ["Rh", "2e", 0, 0.5, 0.5], ["Rh", "2f", 0, 0.5, 0], ["Rh", "8r", 0.2491, 0.2491, 0.2493], ["Al", "1c", 0.5, 0.5, 0]], "relaxed_in": "r²SCAN", "starting_structure": "a calculated one from the Alexandria database"}, "values": {"sites": {"Ni": {"Vzz_1e21_V_per_m2": null}, "Rh1": {"Vzz_1e21_V_per_m2": 2.41, "asymmetry": 0.0}, "Rh2": {"Vzz_1e21_V_per_m2": -0.66, "asymmetry": 0.0}, "Rh3": {"Vzz_1e21_V_per_m2": 1.15, "asymmetry": 0.63}, "Rh4": {"Vzz_1e21_V_per_m2": 2.35, "asymmetry": 0.09}, "Rh5": {"Vzz_1e21_V_per_m2": 1.13, "asymmetry": 0.3}, "Al": {"Vzz_1e21_V_per_m2": -0.14, "asymmetry": 0.0, "Vzz_axis": "along c", "isotope": "27Al", "quadrupole_coupling_size_MHz": 0.505, "highest_NQR_line_MHz": 0.151}}}, "ground_state": {"method": "r²SCAN", "program": "dft", "energy_above_hull_meV_per_atom": 36, "magnetic_order": "ferromagnetic"}, "notes_on_the_results": {"notes": ["In 10²¹ V/m², Vzz comes out as −0.41 (asymmetry 0.00) at Ni. That isn't given as a value, since it changes much with the k-points.", "By Löwdin's projections, Al's p orbital along the axis of Vzz holds 0.79 electrons, and the two across it 0.78 each on average. These counts move charge from anions to cations, so they compare only between sites with like neighbours, and to about 0.03 electron. In our tests an imbalance of under 0.2 electron followed the gradient poorly.", "At Rh1, Rh2, Rh3, Rh4 and Rh5, a coarser mesh of k-points may change the gradient by up to a quarter, or by 0.04 × 10²¹ V/m² where it is small."]}, "run_times": {"this_property": ["r²SCAN single point with electric field gradients, 2 runs (16 atoms, spin-polarised): 53 s (392 k-points) and 91 s (864 k-points) on 16 vCPUs (Intel Xeon).", "r²SCAN single point (16 atoms, 972 k-points, spin-polarised): 3.5 min on 16 vCPUs (Intel Xeon).", "Together these used 94 vCPU-minutes."]}}